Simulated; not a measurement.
{"formula": "YTa6C3S6", "space_group": "C2/m", "property": "relaxed structure and formation energy", "method": {"name": "r²SCAN", "program": "dft", "known_error": "On compounds other than oxides and halides in our tests, it missed measured formation enthalpies by 0.06 eV per atom and volumes by 1.6% on average. Its competing phases and elements may have used any of our builds. Put on one zero, their energies agreed within 0.13 meV per atom in nine of ten, but about one magnetic run in fifty ended in another state."}, "notes": ["A learned potential took the relaxation's first steps, and DFT finished it. No distortion of lower symmetry was looked for, except any that an order of spins or orbitals brings, so the crystal may be unstable against one.", "The values with spin–orbit coupling rest on a further run, with no atom moved. All the others leave it out.", "The hull is built from a list of measured and predicted phases of these elements, in the same method. Most of those were relaxed by a learned potential and then loosely by DFT, which in a few left the potential's cell as it was.", "In our tests the cohesive energies of 22 transition metals missed by 0.4 eV per atom on average, and a compound carries its elements' errors in proportion.", "The states at the Fermi level are averaged over about 0.1 eV.", "A label such as Ta1 counts that element's sites, in the structure's order.", "Our list of phases has no other structure of this formula, so none was compared."], "structure": {"cell": {"a": 5.779, "b": 10.008, "c": 9.464, "beta": 101.73}, "sites": [["Y", "2a", 0, 0, 0], ["Ta", "4i", 0.1272, 0, 0.3808], ["Ta", "8j", 0.1267, 0.3333, 0.3801], ["C", "2d", 0, 0.5, 0.5], ["C", "4h", 0, 0.1671, 0.5], ["S", "4i", 0.2709, 0, 0.7985], ["S", "8j", 0.2362, 0.169, 0.2016]], "relaxed_in": "r²SCAN", "before_relaxation": {"source": "a guess, made by putting other elements into another crystal's structure, and relaxing or resizing it with learned potentials", "space_group": "C2/m", "cell": {"a": 5.803, "b": 10.047, "c": 9.402, "beta": 101.85}, "sites": [["Y", "2a", 0, 0, 0], ["Ta", "4i", 0.1261, 0, 0.38], ["Ta", "8j", 0.1266, 0.3336, 0.3794], ["C", "2d", 0, 0.5, 0.5], ["C", "4h", 0, 0.1671, 0.5], ["S", "4i", 0.2708, 0, 0.7992], ["S", "8j", 0.2359, 0.1688, 0.2011]]}}, "values": {"formation_energy_eV_per_atom": -1.227, "energy_above_hull_meV_per_atom": 9, "cohesive_energy_eV_per_atom": 7.0, "band_gap_eV": 0.0, "states_at_fermi_level_per_eV_per_atom": 0.23, "unenhanced_sommerfeld_coefficient_mJ_per_K2_per_mol_of_atoms": 0.55, "density_g_per_cm3": 8.69, "volume_Å3_per_atom": 16.75, "magnetic_order": "none", "formation_energy_with_spin_orbit_eV_per_atom": -1.222, "band_gap_with_spin_orbit_eV": 0.0, "states_at_fermi_level_with_spin_orbit_per_eV_per_atom": 0.23, "dimensions_of_bonding": 3, "is_polar": false, "nearest_neighbours_Å": {"Ta–C": 2.22, "Ta–S": 2.53, "Y–S": 2.7}, "neighbours": {"Y": "6 S at 2.70 Å [YS₆ octahedron, angles 77 to 103°]", "Ta1 and Ta2": "3 C at 2.22 Å, 3 S at 2.53 to 2.57 Å and 3 Ta at 2.93 to 2.94 Å [TaC₃S₃ octahedron, angles 82 to 98°]", "C1 and C2": "6 Ta at 2.22 Å", "S1 and S2": "3 Ta at 2.53 to 2.57 Å and 1 Y at 2.70 Å"}, "shortest_distances_of_other_pairs_Å": {"Y–Ta": 3.53}, "lowest_mixture_of_other_formulas": [{"formula": "Ta2CS2", "space_group": "P3m1", "share_of_atoms": 0.352, "formation_energy_eV_per_atom": -1.077, "structure_is_from": "our own calculations"}, {"formula": "YTa3S6", "space_group": "R32", "share_of_atoms": 0.312, "formation_energy_eV_per_atom": -1.552, "structure_is_from": "our own calculations"}, {"formula": "Ta6C5", "space_group": "P3_112", "share_of_atoms": 0.258, "formation_energy_eV_per_atom": -0.718, "structure_is_by_analogy": true}, {"formula": "Y2S3", "space_group": "Ia-3", "share_of_atoms": 0.078, "formation_energy_eV_per_atom": -2.408, "structure_is_by_analogy": true}], "energy_above_that_mixture_meV_per_atom": 9}, "notes_on_the_results": {"notes": ["Through its 6 S, Y shares faces with 2 Ta, and corners with 12 Ta. Through its 3 C and 3 S, Ta1 shares a face with 1 Y, edges with 9 Ta, and corners with 3 Ta (Ta–C–Ta 180°). Through its 3 C and 3 S, Ta2 shares edges with 9 Ta, and corners with 3 Y and 3 Ta (Ta–C–Ta 180°).", "The formation energy is relative to hcp Y (ferromagnetic in r²SCAN, unlike the real metal; the moments lower that metal by about 40 meV per Y atom), bcc Ta, graphite and orthorhombic S₈.", "The Y₂S₃ in the mixture lies 9 meV per atom below a measured form, which is in space group P2_1/m (COD 4030479).", "The relaxed crystal is itself among the listed phases, one built by analogy with a form of TiTa₆C₃S₆.", "No lower state came from starting with parallel spins."]}, "run_times": {"relaxation_and_ground_state": ["The learned potential PET-MAD, first guess at the structure, which DFT may not use (16 atoms): 7 s on 4 vCPUs (AMD EPYC).", "r²SCAN single point (16 atoms, 45 k-points, spin-polarised): 18 s on 4 vCPUs (AMD EPYC).", "r²SCAN single point, 4 runs (16 atoms): from 7 s (135 k-points, light settings) to 15 s (336 k-points) on 16 vCPUs (AMD EPYC), summing to 42 s.", "r²SCAN relaxation, 2 runs (16 atoms, 5 steps): 15 s (135 k-points) and 24 s (336 k-points) on 16 vCPUs (AMD EPYC).", "r²SCAN single point with band energies (16 atoms, 168 k-points, bands at 266 k-points): 30 s on 16 vCPUs (AMD EPYC).", "r²SCAN single point with density of states (16 atoms, 63 k-points, 504-point k-mesh for the density of states): 14 s on 16 vCPUs (AMD EPYC).", "r²SCAN+SOC single point with density of states (16 atoms, 63 k-points, 504-point k-mesh for the density of states): 40 s on 16 vCPUs (AMD EPYC).", "Together these used 46 vCPU-minutes."]}}